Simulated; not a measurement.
{"material": "ZrZn₂ on AlN(000-1)", "family": "contacts to nitride semiconductors", "design": {"semiconductor": "AlN", "face": "(000-1)", "contact": "ZrZn2"}, "name": "ZrZn₂ on AlN(000-1)", "semiconductor": "AlN", "semiconductor_face": "(000-1)", "contact": "ZrZn2", "contact_structure": "relaxed from COD 1540924", "contact_space_group": "Fd-3m", "spin": "none, so any magnetic order is left out", "terminating_element": null, "segregated_element": null, "method": "Periodic cells of alternating semiconductor and contact, each with two interfaces and its own orientation of the contact, which takes the strain. The learned potential PET-MAD chose each cell's endings and arrangement. Our DFT code then relaxed all but the semiconductor's middle in r²SCAN (PAW, 480 eV). A barrier joins r²SCAN's Fermi level to the bulk's HSE06 band edges through the electrostatic potential in that middle, with spin–orbit coupling in the valence edge. It is the named face's, and the interface energy is the mean of that face's and the opposite one's. The interface energy is against the bulk semiconductor and the strained contact, whose strain energy is the learned potential's, at the chemical potentials given, which are in the middle of any range that is left free, and against the pure element for any added atoms. That with no reservoir has each cell at the potentials that favour it least, of those that the two crystals allow. A relaxation has settled once its forces are under 0.12 eV/Å and the next step promises under 0.03 eV, or once they are under 0.35 eV/Å and two steps have gained under 0.03 eV.", "check_against_measurements": {"summary": "This method failed its comparison with measurements on such contacts. Against published electron barriers of 13 contacts on GaN and AlN, it was 1.16 eV off (root mean square), though studies of n-type and p-type layers differ by more than that among themselves. Within one study, the difference between two contacts was 1.00 eV off, which is worse than the 0.42 eV of predicting none. AlGaN₂, BN, most compounds and interface energies are unchecked. That comparison came before the search was made to favour stoichiometric faces, and a rerun of most of its cases was still worse than predicting none. The calculated gaps of GaN and AlN are 3.15 and 5.61 eV, against a measured 3.43 (Liu et al., MRS Proceedings) and 6.02 (Physical Review B 82, 075208, 2010). So these values are this method's, and aren't known to be a real contact's.", "properties": {}}, "notes": ["with one cell, the barrier is that of the arrangement found, and another search could give a different one", "on this polar face the barrier is rough, as the potential's slope in the semiconductor's middle is followed in a straight line to the face", "every interface is clean and at 0 K; the search lets the outer 3 to 4 Å of each crystal mix, which for a reactive metal can take up most or all of the contact, as that may be only 11 Å thick", "the search is short and can miss the lowest arrangement, and the barriers have no image lowering or band bending", "the k-mesh is shifted to leave out the zone's centre, so states at a band's very edge aren't sampled; a negative barrier means that the Fermi level lies in the band, and its size is rough", "VASP supplied the band edges' small steps from the k-mesh to the true extrema, and the spin–orbit shift", "in choosing the cells, any more or less N than a stoichiometric face has was priced at whichever end of the semiconductor's range of chemical potentials favours it least", "the search could add or remove outer atoms, so the element that meets the contact needn't be the one that usually ends this face"], "electron_barrier_eV": 3.0, "hole_barrier_eV": 2.61, "hse06_band_gap_eV": 5.61, "interface_energy_J_per_m2": 0.89, "interface_energy_with_no_reservoir_J_per_m2": 1.49, "values_are": "means over the cells", "cells_without_a_result": 0, "barrier_standard_error_eV": 0.27, "barrier_standard_error_is": "from the 0.27 eV by which such a contact's cells usually scatter", "chemical_potentials_against_the_elements_eV": {"Al": -1.63, "N": -1.63, "Zr": -0.5, "Zn": -0.25}, "cells": [{"contact_face": "(111)", "contact_strains_percent": [3.6, 3.6], "area_angstrom2": 25.1, "formula": "Al26N27Zn13Zr6", "electron_barrier_eV": 3.0, "hole_barrier_eV": 2.61, "interface_energy_J_per_m2": 0.89, "rough_electron_barrier_at_the_opposite_face_eV": 2.14, "k_mesh": [6, 6, 1], "largest_force_eV_per_angstrom": 0.021, "relaxation_settled": true, "thickest_mixed_layer_angstrom": 0.0, "contact_atoms": 19, "contact_atoms_over_3.6_angstrom_from_the_semiconductors": 12, "structure_from_the_learned_potential": {"lattice_angstrom": [[4.659, 2.69, 0.0], [-4.659, 2.69, 0.0], [-1.561, 0.88, 35.039]], "species": ["Zr", "Zn", "Zn", "Zn", "Zr", "Al", "Al", "N", "N", "N", "Al", "Al", "Al", "N", "N", "N", "Al", "Al", "Al", "N", "N", "N", "Al", "Al", "Al", "N", "N", "N", "Al", "Al", "Al", "N", "N", "N", "Al", "Al", "Al", "N", "N", "N", "Al", "Al", "Al", "N", "N", "N", "Al", "Al", "Al", "N", "N", "N", "Al", "Al", "Al", "N", "N", "N", "Zn", "Zn", "Zr", "Zn", "Zn", "Zn", "Zr", "Zn", "Zr", "Zn", "Zn", "Zn", "Zr", "Zn"], "cartesian_positions_angstrom": [[0.002, 0.013, -14.156], [-0.037, 2.664, -12.719], [-2.279, 4.036, -12.716], [-2.344, 1.409, -12.72], [0.001, 0.001, -10.685], [1.555, 2.689, -10.307], [-1.552, 2.69, -10.292], [-1.581, 0.913, -9.66], [0.001, 3.552, -9.66], [1.583, 0.912, -9.658], [-1.55, 0.894, -7.738], [0.001, 3.59, -7.738], [1.549, 0.895, -7.737], [-1.553, 2.689, -7.18], [1.553, 2.69, -7.179], [-4.659, 2.689, -7.176], [-1.552, 2.689, -5.263], [0.001, 0.0, -5.26], [1.553, 2.69, -5.262], [1.554, 0.896, -4.691], [-1.554, 0.896, -4.691], [-0.0, 3.586, -4.691], [1.553, 0.897, -2.781], [-1.553, 0.897, -2.781], [0.0, 3.586, -2.781], [-1.553, 2.69, -2.193], [0.0, 0.0, -2.193], [1.553, 2.69, -2.193], [-1.553, 2.69, -0.294], [0.0, 0.0, -0.294], [1.553, 2.69, -0.294], [1.553, 0.897, 0.294], [-1.553, 0.897, 0.294], [0.0, 3.586, 0.294], [1.553, 0.897, 2.193], [-1.553, 0.897, 2.193], [0.0, 3.586, 2.193], [-1.553, 2.69, 2.781], [0.0, 0.0, 2.781], [1.553, 2.69, 2.781], [-1.554, 2.69, 4.676], [0.001, 0.002, 4.676], [1.556, 2.688, 4.676], [1.553, 0.896, 5.284], [-1.552, 0.897, 5.28], [0.0, 3.586, 5.268], [0.001, 3.587, 7.153], [3.106, 3.587, 7.172], [1.554, 0.897, 7.179], [-0.002, 5.368, 7.775], [1.544, 2.698, 7.775], [-1.54, 2.693, 7.775], [-0.003, 0.006, 9.659], [-1.554, 2.684, 9.659], [1.563, 2.689, 9.66], [1.553, 0.895, 10.187], [-1.552, 0.897, 10.221], [0.002, 3.585, 10.369], [-3.109, 3.583, 12.139], [-1.556, 0.898, 12.194], [0.0, 3.589, 12.482], [2.308, 2.209, 14.155], [0.036, 0.901, 14.157], [-2.354, 2.276, 14.158], [-0.006, 3.588, 15.653], [3.102, 3.585, 16.169], [1.549, 0.899, 16.706], [1.552, 3.586, 18.252], [3.878, 2.242, 18.252], [-0.782, 2.239, 18.252], [1.547, 0.897, 19.769], [-0.006, 3.583, 20.322]]}, "structure_relaxed_in_r2scan": {"lattice_angstrom": [[4.659, 2.69, 0.0], [-4.659, 2.69, 0.0], [-1.57, 0.891, 35.028]], "species": ["Zr", "Zn", "Zn", "Zn", "Zr", "Al", "Al", "N", "N", "N", "Al", "Al", "Al", "N", "N", "N", "Al", "Al", "Al", "N", "N", "N", "Al", "Al", "Al", "N", "N", "N", "Al", "Al", "Al", "N", "N", "N", "Al", "Al", "Al", "N", "N", "N", "Al", "Al", "Al", "N", "N", "N", "Al", "Al", "Al", "N", "N", "N", "Al", "Al", "Al", "N", "N", "N", "Zn", "Zn", "Zr", "Zn", "Zn", "Zn", "Zr", "Zn", "Zr", "Zn", "Zn", "Zn", "Zr", "Zn"], "cartesian_positions_angstrom": [[0.002, 0.004, -14.108], [-0.04, 2.641, -12.712], [-2.257, 4.03, -12.708], [-2.35, 1.411, -12.709], [-0.001, 0.002, -10.678], [1.551, 2.689, -10.346], [-1.553, 2.69, -10.329], [-1.594, 0.915, -9.655], [0.003, 3.544, -9.654], [1.589, 0.921, -9.654], [-1.552, 0.894, -7.755], [0.002, 3.589, -7.754], [1.55, 0.897, -7.755], [-1.553, 2.69, -7.176], [1.553, 2.69, -7.172], [-4.659, 2.69, -7.17], [-1.553, 2.69, -5.27], [-0.0, 0.0, -5.267], [1.553, 2.69, -5.268], [1.553, 0.897, -4.684], [-1.553, 0.897, -4.684], [-0.0, 3.586, -4.684], [1.553, 0.897, -2.781], [-1.553, 0.897, -2.781], [0.0, 3.586, -2.781], [-1.553, 2.69, -2.193], [0.0, 0.0, -2.193], [1.553, 2.69, -2.193], [-1.553, 2.69, -0.294], [0.0, 0.0, -0.294], [1.553, 2.69, -0.294], [1.553, 0.897, 0.294], [-1.553, 0.897, 0.294], [0.0, 3.586, 0.294], [1.553, 0.897, 2.193], [-1.553, 0.897, 2.193], [0.0, 3.586, 2.193], [-1.553, 2.69, 2.781], [0.0, 0.0, 2.781], [1.553, 2.69, 2.781], [-1.556, 2.689, 4.684], [0.0, 0.003, 4.684], [1.555, 2.688, 4.684], [1.553, 0.896, 5.277], [-1.553, 0.897, 5.272], [0.0, 3.587, 5.254], [0.0, 3.586, 7.147], [3.106, 3.587, 7.18], [1.553, 0.897, 7.189], [-0.003, 5.362, 7.754], [1.54, 2.702, 7.753], [-1.536, 2.696, 7.754], [-0.003, -0.003, 9.659], [-1.548, 2.689, 9.66], [1.552, 2.694, 9.659], [1.553, 0.897, 10.137], [-1.553, 0.897, 10.17], [0.0, 3.587, 10.366], [-3.104, 3.587, 12.1], [-1.542, 0.896, 12.149], [0.002, 3.586, 12.515], [2.31, 2.21, 14.145], [0.04, 0.893, 14.142], [-2.344, 2.275, 14.146], [0.004, 3.587, 15.675], [3.107, 3.585, 16.177], [1.543, 0.896, 16.684], [1.549, 3.586, 18.254], [3.863, 2.241, 18.256], [-0.793, 2.236, 18.254], [1.536, 0.893, 19.73], [-0.006, 3.583, 20.309]]}}], "notes_on_the_results": {"notes": ["the search could add or remove atoms at the chemical potentials given, as if from a reservoir, and the interface energy includes what that gained; had the two crystals been their only source, with pure elements left over, the same cells would give 1.49 J/m², or less if those elements reacted in turn"]}, "run_times": ["structure search with the learned potential PET-MAD (72 atoms): 581 s on 16 vCPUs (AMD EPYC).", "r²SCAN relaxation in our DFT code (72 atoms): 109 s on 16 vCPUs (AMD EPYC).", "r²SCAN single point in our DFT code (72 atoms): 105 s on 16 vCPUs (AMD EPYC)."]}